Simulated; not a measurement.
{"formula": "Li4MgGa", "space_group": "P6/mmm", "property": "plasma frequency and Fermi velocity", "method": {"name": "r²SCAN", "program": "The DFT code and BoltzTraP2 26.3.1", "known_error": "In our tests on 28 metals, its plasma frequencies missed the measured ones by 13% in the median and were mostly too high, most of all in the magnets Fe and FeSn, at 1.7 and 2.6 times the measured."}, "notes": ["BoltzTraP2 interpolated the bands from 168 irreducible k-points. The sums over the Fermi surface are at 300 K, without spin–orbit coupling. The plasma frequency is Drude's, unscreened. All electrons are taken to have one mean free path λ, which isn't calculated. Correlations that make electrons heavier are left out."], "values": {"plasma_frequency_eV": 5.23, "rms_fermi_velocity_1e5_m_per_s": 7.21, "resistivity_times_mean_free_path_1e-16_ohm_m2": 13.7, "lowest_plasma_frequency_eV": 4.74, "highest_plasma_frequency_eV": 5.46, "resistivity_times_mean_free_path_along_best_axis_1e-16_ohm_m2": 12.7, "resistivity_times_mean_free_path_along_worst_axis_1e-16_ohm_m2": 16.0}, "structure": {"cell": {"a": 4.602, "c": 5.603}, "sites": [["Li", "4h", "1/3", "2/3", 0.2757], ["Mg", "1a", 0, 0, 0], ["Ga", "1b", 0, 0, 0.5]], "relaxed_in": "r²SCAN", "starting_structure": "a calculated one from the Alexandria database"}, "ground_state": {"method": "r²SCAN", "program": "dft", "energy_above_hull_meV_per_atom": 2, "magnetic_order": "none"}, "notes_on_the_results": {"notes": ["The plasma frequency is 5.46 eV in the ab plane and 4.74 along c, with a root mean square of 5.23. On their own k-mesh, these sums have 0.35 states per eV and atom at the Fermi level.", "The resistivity times λ is 12.7 × 10⁻¹⁶ Ω m² in the ab plane and 16.0 along c, with a harmonic mean of 13.7."]}, "run_times": {"this_property": ["r²SCAN single point with band energies, 3 runs (6 atoms, 567 k-points): from 6 s (bands at 70 k-points) to 12 s (bands at 320 k-points) on 4 vCPUs (Intel Xeon), summing to 26 s.", "BoltzTraP2, band interpolation and Boltzmann transport, 2 runs (6 atoms, 4 bands): 12 s (168 irreducible k-points) and 16 s (70 irreducible k-points) on 4 vCPUs (Intel Xeon).", "Together these used 3.6 vCPU-minutes."]}}